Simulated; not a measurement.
{"formula": "Mg3HfZn4", "space_group": "I4/mmm", "property": "relaxed structure and formation energy", "method": {"name": "r²SCAN", "program": "dft", "known_error": "On alloys and other crystals with few anions or none in our tests, it missed measured formation enthalpies by 0.05 eV per atom and volumes by 1.5% on average. Its competing phases and elements may have used any of our builds. Put on one zero, their energies agreed within 0.13 meV per atom in nine of ten, but about one magnetic run in fifty ended in another state."}, "notes": ["A learned potential took the relaxation's first steps, and DFT finished it. No distortion of lower symmetry was looked for, except any that an order of spins or orbitals brings, so the crystal may be unstable against one.", "The values with spin–orbit coupling rest on a further run, with no atom moved. All the others leave it out.", "The hull is built from a list of measured and predicted phases of these elements, in the same method. Most of those were relaxed by a learned potential and then loosely by DFT, which in a few left the potential's cell as it was.", "In our tests the cohesive energies of 22 transition metals missed by 0.4 eV per atom on average, and a compound carries its elements' errors in proportion.", "The states at the Fermi level are averaged over about 0.1 eV.", "A label such as Mg1 counts that element's sites, in the structure's order.", "The formation energy is relative to hcp Mg, hcp Hf and hcp Zn.", "Our list of phases has no other structure of this formula, so none was compared."], "structure": {"cell": {"a": 4.434, "c": 14.078}, "sites": [["Mg", "2a", 0, 0, 0], ["Mg", "4e", 0, 0, 0.2572], ["Hf", "2b", 0, 0, 0.5], ["Zn", "8g", 0, 0.5, 0.1242]], "relaxed_in": "r²SCAN", "before_relaxation": {"source": "a calculated one from the Alexandria database", "space_group": "I4/mmm", "cell": {"a": 4.479, "c": 14.236}, "sites": [["Mg", "2a", 0, 0, 0], ["Mg", "4e", 0, 0, 0.2583], ["Hf", "2b", 0, 0, 0.5], ["Zn", "8g", 0, 0.5, 0.1234]]}}, "values": {"formation_energy_eV_per_atom": -0.119, "energy_above_hull_meV_per_atom": 60, "cohesive_energy_eV_per_atom": 2.29, "band_gap_eV": 0.0, "states_at_fermi_level_per_eV_per_atom": 0.34, "unenhanced_sommerfeld_coefficient_mJ_per_K2_per_mol_of_atoms": 0.79, "density_g_per_cm3": 6.15, "volume_Å3_per_atom": 17.3, "magnetic_order": "none", "formation_energy_with_spin_orbit_eV_per_atom": -0.118, "band_gap_with_spin_orbit_eV": 0.0, "states_at_fermi_level_with_spin_orbit_per_eV_per_atom": 0.34, "dimensions_of_bonding": 3, "is_polar": false, "nearest_neighbours_Å": {"Mg–Zn": 2.78, "Hf–Zn": 2.82}, "neighbours": {"Mg1": "8 Zn at 2.82 Å and 4 Hf at 3.14 Å [distorted cuboctahedron]", "Mg2": "8 Zn (4 at 2.78 and 4 at 2.90 Å) and 4 Mg at 3.14 Å", "Hf": "8 Zn at 2.82 Å and 4 Mg at 3.14 Å", "Zn": "6 Mg (2 at 2.78, 2 at 2.82 and 2 at 2.90 Å), 2 Hf at 2.82 Å and 4 Zn at 3.14 Å"}, "lowest_mixture_of_other_formulas": [{"formula": "MgHfZn4", "space_group": "P6/mmm", "share_of_atoms": 0.75, "formation_energy_eV_per_atom": -0.239, "structure_is_by_analogy": true}, {"formula": "Mg", "share_of_atoms": 0.25}], "energy_above_that_mixture_meV_per_atom": 60}, "notes_on_the_results": {"notes": ["No lower state came from starting with parallel or opposed spins."]}, "run_times": {"relaxation_and_ground_state": ["The learned potential PET-MAD, first guess at the structure, which DFT may not use (8 atoms): 13 s on 4 vCPUs (AMD EPYC).", "r²SCAN single point, 9 runs: from 8 s (8 atoms, 243 k-points, light settings) to 23 s (16 atoms, 128 k-points, spin-polarised, light settings) on 4 vCPUs (Intel Xeon), summing to 2.1 min.", "r²SCAN single point, 2 runs (16 atoms, spin-polarised, light settings): 7 s (128 k-points) and 12 s (144 k-points) on 16 vCPUs (AMD EPYC).", "r²SCAN relaxation (8 atoms, 256 k-points, 7 steps): 39 s on 4 vCPUs (Intel Xeon).", "r²SCAN single point with band energies (8 atoms, 400 k-points, bands at 172 k-points): 8 s on 16 vCPUs (AMD EPYC).", "r²SCAN single point with density of states (8 atoms, 147 k-points, 1,176-point k-mesh for the density of states): 14 s on 4 vCPUs (Intel Xeon).", "r²SCAN+SOC single point with density of states (8 atoms, 147 k-points, 1,176-point k-mesh for the density of states): 14 s on 16 vCPUs (AMD EPYC).", "Together these used 24 vCPU-minutes."]}}